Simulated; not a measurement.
{"formula": "AgZnPO4", "space_group": "P2_1/c", "property": "point defect", "of": {"defect": "Zn on Ag's site"}, "method": {"name": "HSE06 supercell at one k-point, with the atoms held where r²SCAN left them after a search in PBEsol, and corrected for its size", "program": "VASP 6.6.1, with our DFT code for the band gap and the permittivities, and pydefect 0.10.1 for the correction"}, "notes": ["Charges from +1 to −1 were calculated, in a supercell of 112 atoms whose images lie 12.5 Å apart. There, at one mean-value k-point, away from Γ, VASP relaxed eleven defect structures with PBEsol, and then, with r²SCAN, the best at each charge that the defect held. A relaxation stops, often at its first step in the second functional, once it is predicted to gain under 4 meV more in the first or 8 meV in the second, and that gain is counted. One that runs out of steps may have up to 50 meV left. The size correction (after Kumagai and Oba) uses a static permittivity of 5.9 to 7.4 by axis.", "Only the nearest neighbours are listed, so longer bonds may be left out.", "The remaining notes are on the crystal's structure and ground state.", "r²SCAN puts Cu's and Ag's filled d levels too high, so such a compound's gap is typically 0.8 to 1.5 eV too narrow, and can close."], "caution": "Some of these results are doubtful; see the notes after them.", "values": {"host_band_gap_eV": 3.59, "stable_charges": [1, 0], "further_charges_may_be_stable": true, "transition_levels": [{"charges": "+1/0", "above_valence_band_eV": null, "below_conduction_band_eV": null}]}, "structure": {"cell": {"a": 5.119, "b": 10.447, "c": 8.871, "beta": 124.08}, "sites": [["Ag", "4e", 0.1705, 0.1058, 0.4843], ["Zn", "4e", 0.3429, 0.6579, 0.5262], ["P", "4e", 0.3853, 0.1059, 0.2066], ["O", "4e", 0.0709, 0.1221, 0.1905], ["O", "4e", 0.3509, 0.671, 0.1155], ["O", "4e", 0.351, 0.1645, 0.0377], ["O", "4e", 0.4771, 0.5371, 0.7237]], "relaxed_in": "r²SCAN", "starting_structure": "a measured one from the Crystallography Open Database"}, "ground_state": {"method": "r²SCAN", "program": "our DFT code", "energy_above_hull_meV_per_atom": 0, "magnetic_order": "none"}, "notes_on_the_results": {"notes": ["VASP then ran HSE06 on three of the defect's structures and on the perfect cell, with the atoms held. Those are the states that were stable in r²SCAN or might become so, and the hybrid hasn't tested any other charge. The valence-band top is the perfect cell's highest level, moved by r²SCAN's step from its k-point to the true top, and the gap of 3.6 eV is HSE06's by our DFT code.", "As the Fermi level rises through the gap, the defect's charge goes from +1 to 0. (+1/0) isn't settled: at a charge of 0, the study in r²SCAN, with self-interaction taken out, traps its electron, and the hybrid binds it less than that study does, and by under 0.6 eV if at all, on a structure from that study. Whatever that state's energy, the charges +1 and −1 cross 3.52 eV above the valence-band top and 0.07 eV below the conduction-band bottom, so the donor level is at least that deep. It isn't known whether the defect can turn negative.", "Counting from the valence-band top, the study from r²SCAN's energies, in the same gap, has (+1/0) at 2.86 eV. That study's energy at a charge of 0 isn't plain r²SCAN's, whose self-interaction tends to spread a carrier. The trapped electron's energy is taken from its orbital, as calculated in the same structure without that carrier. Not all of that study's levels are settled.", "At a charge of +1, it has 4 O at 2.01 to 2.04 Å, where Ag had 4 O at 2.29 to 2.52 Å, and lies 0.4 Å off the site.", "With self-interaction taken out, the study in r²SCAN traps an electron 0.73 eV from the conduction-band bottom, at a charge of 0. Methods can differ by half an eV or more on such a carrier, even on one structure.", "At a charge of −1 the extra electrons spread widely from each of the search's usual starting structures that settled in PBEsol, whose conduction band lies too low. So four distorted starting structures were relaxed again at a k-point where that band lies 0.79 eV higher. The lowest structure that kept those electrons localised was relaxed in r²SCAN at the usual k-point, and kept them there too.", "These further numbers aren't settled. A state at a charge of 0 isn't counted, since a carrier is bound less than in r²SCAN with its self-interaction taken out. If it is counted, then by HSE06's own states, at +1, 0 and −1, the metastable (+1/0) lies 0.03 eV below the conduction-band bottom.", "No starting structure put a second electron into the first one's distortion, so a state with two may lie lower than any here, which would deepen its level or add one.", "HSE06 often makes so wide a gap too narrow, by a few tenths of an eV or, in the widest, by over 2 eV, so levels may lie further from one edge or both than is given, and one just inside the true gap may be missed.", "The remaining notes are on the crystal's structure and ground state.", "An estimate puts this formula's other structure higher. It rests on a stored DFT result in our DFT code's r²SCAN+rVV10, shifted by a fit to the scale of our DFT code's r²SCAN. Only the shift depends on a structure that a learned potential relaxed."], "on_the_method": {"known_error": "This sort of defect wasn't checked systematically, but donors' levels deeper than 0.1 eV were 0.3 eV from measured ones on average, and anion vacancies' 0.5 eV."}}, "run_times": {"this_property": ["Our DFT code, r²SCAN single point (28 atoms, 36 k-points): 16 s on 4 vCPUs (Intel Xeon Platinum 8488C).", "Our DFT code, HSE06 single point with band energies (28 atoms, 45 k-points, bands at 3 k-points): 7.2 min on 16 vCPUs (Intel Xeon).", "Our DFT code, r²SCAN single point with band energies (28 atoms, 72 k-points, bands at 4 k-points): 6 s on 16 vCPUs (AMD EPYC).", "Our DFT code, r²SCAN DFPT Γ-point phonons, permittivity and Born charges with their ground state (28 atoms, 54 k-points, further k-points of its own for the field's response): 3.5 min on 16 vCPUs (AMD EPYC).", "pydefect, finite-size charge corrections, 16 runs: 2 to 4 s each on 4 vCPUs, summing to 39 s.", "Its runs, timed or not, include those on the perfect crystal, and the semilocal search for the defect's structures."]}}